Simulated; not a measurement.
{"formula": "FrCaAsO4", "space_group": "P2_1/m", "property": "refractive index and optical absorption", "method": {"name": "r²SCAN by independent particles, moved to HSE06's gap, without excitons, local fields, phonons or spin–orbit coupling", "program": "dft", "known_error": "In our tests on 54 crystals with direct gaps over 1.2 eV, it missed the refractive index measured below the gap by 3% on average, while Abbe numbers were about a quarter too high, and absorption near the edge was often only half the measured."}, "notes": ["The remaining notes are on the crystal's structure and ground state.", "Nearly all the compounds of Fr from which the hull is built are copies of like elements' compounds, so a missing competing phase is likelier than usual.", "The gap in r²SCAN is typically 20 to 30% too narrow, by our tests."], "structure": {"cell": {"a": 5.821, "b": 5.979, "c": 8.103, "beta": 107.72}, "sites": [["Fr", "2e", 0.2076, 0.25, 0.4343], ["Ca", "2e", 0.2894, 0.25, 0.961], ["As", "2e", 0.746, 0.25, 0.8537], ["O", "2e", 0.9132, 0.25, 0.7157], ["O", "2e", 0.9429, 0.25, 0.0556], ["O", "4f", 0.4456, 0.5283, 0.1705]], "relaxed_in": "r²SCAN", "starting_structure": "a guess, made by putting other elements into another crystal's structure, with its cell estimated from like compounds, by learned potentials and a fit to DFT's volumes"}, "values": {"refractive_index_at_long_wavelengths": 1.68, "electronic_permittivity": 2.82, "refractive_index_at_589_nm": 1.7, "refractive_index_at_589_nm_by_polarisation": {"along b": 1.69, "at 35° from c": 1.69, "at 17° from a": 1.72}, "birefringence_at_long_wavelengths": 0.032, "birefringence_at_589_nm": 0.032, "abbe_number": 53, "onset_of_direct_absorption_at_1_per_μm_eV": 5.92, "onset_above_band_gap_eV": 0.47, "onset_of_direct_absorption_at_10_per_μm_eV": 6.72, "direct_absorption_at_589_nm_per_μm": 0, "efficiency_of_an_ideal_solar_cell_0.5_μm_thick_by_direct_absorption_percent": 0.0}, "ground_state": {"method": "r²SCAN", "program": "dft", "energy_above_hull_meV_per_atom": 0, "magnetic_order": "none"}, "notes_on_the_results": {"notes": ["Every transition is moved up by 1.00 eV, which makes the least direct gap 5.46 eV, as in HSE06. That is also its band gap, to within 0.02 eV.", "The transition across r²SCAN's least direct gap, at Γ, is weak: its Kane energy 2|p|²/m is 0.51 eV, as a mean over polarisations. The first transition at that point whose mean Kane energy is 1 eV or more lies 0.67 eV higher.", "Direct absorption that is under 1 per μm, but can still matter in a thick piece, begins at the least direct gap of 5.46 eV.", "Some polarisation reaches 1 per μm at 5.53 eV, and at 6.28 eV all of them do, a spread of 0.75 eV. The first polarisation lies along b and the last nearly perpendicular to the bc plane, 90° apart.", "Up to 12 eV, the mean ε₂, smoothed by 0.1 eV, has peaks of 3.1 at 8.6 eV and 2.9 at 11.2 eV.", "The onsets share the error of HSE06's gap. In our tests on crystals other than halides to which it gave 4 to 6 eV, HSE06 missed 14 measured band gaps by 0.4 eV on average, nearly always too narrow, and 28 edges of absorption by as much, either way."]}, "run_times": {"this_property": ["HSE06 single point with band energies (14 atoms, 24 k-points, bands at 4 k-points): 11 s on 16 vCPUs (AMD EPYC).", "r²SCAN single point with independent-particle optics, 2 runs (14 atoms, 72 k-points): 45 s (1 k-point for the optics, 39 empty bands) and 8.9 min (63 empty bands, k·p interpolation between the k-points) on 4 vCPUs (Intel Xeon).", "Together these used 42 vCPU-minutes."]}}